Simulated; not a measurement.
{"formula": "Ba2FeSnO6", "space_group": "Fm-3m", "property": "Bader charges", "method": {"name": "r²SCAN+U (U = 2.5 eV on Fe), with Bader's analysis of the density", "program": "our DFT code", "known_error": "In our tests on over 100 crystals, our DFT code's and VASP's mean charges of an element differed by 0.01 e in the median, and by about 0.3 e at most, in perchlorates, where our DFT code's match a calculation with all the electrons."}, "notes": ["A Bader charge is not an oxidation state: in a salt it's usually smaller, and in an alloy it also counts how the atoms share the space.", "Our own script averages the atoms' charges, and gives any maximum of the density on a bond between two like atoms of a non-metal or metalloid to those atoms.", "Electrons between the atoms, as in an electride, count as an atom's unless the density has a maximum there.", "The values leave out spin–orbit coupling.", "The remaining notes are on the crystal's structure and ground state.", "r²SCAN+U can choose the wrong magnetic order, or give one to a crystal that really has none."], "caution": "The crystal's structure or ground state is in some doubt; see the notes after the results.", "structure": {"cell": {"a": 8.105}, "sites": [["Ba", "8c", 0.25, 0.25, 0.25], ["Fe", "4a", 0, 0, 0], ["Sn", "4b", 0.5, 0.5, 0.5], ["O", "24e", 0.2445, 0, 0]], "relaxed_in": "r²SCAN+U (U = 2.5 eV on Fe)", "starting_structure": "a calculated one from the Alexandria database"}, "values": {"mean_charges_e": {"Ba": 1.58, "Fe": 1.98, "Sn": 2.51, "O": -1.28}, "mean_basin_volumes_Å3": {"Ba": 20.8, "Fe": 7.1, "Sn": 9.7, "O": 12.5}}, "ground_state": {"method": "r²SCAN+U", "program": "our DFT code", "energy_above_hull_meV_per_atom": 57, "magnetic_order": "ferromagnetic"}, "notes_on_the_results": {"notes": ["The remaining notes are on the crystal's structure and ground state.", "The Fe ions lie on a symmetry axis and, by a rough count from the net moment, may have their d level partly filled. Uniform strains that split it led to no clearly lower state, but no run started from a Jahn–Teller distortion that alternates from ion to ion. So r²SCAN+U could have missed a gap that needs such a distortion, or an order of the orbitals or charges.", "The crystal comes out as a metal with its U, which suits insulators: a U favours moments, and an order of charges or orbitals that would open a gap can be missed."]}, "run_times": {"this_property": ["Our DFT code, r²SCAN+U single point with Bader charges (10 atoms, 1,024 k-points, spin-polarised): 39 s on 4 vCPUs (AMD EPYC)."]}}